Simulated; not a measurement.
{"series": "Binding of I⁻, to give M(I) with 2 × iodide, at a net charge of −1", "what_changes": "the element M", "about": "These values are gathered from the members' own records, and the series may have further members that aren't given here. A pair of members is compared in the methods that have both. The methods disagree on it if two put it in opposite orders, each by more than any stated margin, and it's otherwise too close to tell if one is within that margin. Signs are counted likewise. A percentage is null where the mean size is within the margin. Agreement between methods doesn't show that they're right.", "quantities": [{"quantity": "log₁₀ K of binding, with 12 outer waters", "methods_and_checks": ["Single points in def2-TZVPD and SMD water, with any CCSD(T) in a local approximation (DLPNO) and near its basis limit, on B3LYP-D4's structures and vibrations of the lowest forms that a learned potential proposed, at 25 °C. Any CCSD(T) has ωB97M-V's outer waters. All methods share their arrangements, which scatter by about 6 kJ/mol a solute, so small differences between members may be chance. Against 553 binding constants that were measured, or follow from measured constants, ωB97M-V's values with 12 outer waters were 2.5 powers of ten off on average (50% of their mean size), with a mean error of +1.8. The other methods' average misses were: PBE0-D3(BJ) 3.3, r²SCAN-D4 2.9, CCSD(T) 2.5 (on 131). Between like-charged cases that differ only in the ion or the ligand, the 2741 changes were off by 67% of their measured mean size, and 92% of the 1754 of a power of ten or more had the right sign. Within one oxidation state, the 2708 changes were off by 67% of their measured mean size, and 92% of the 1736 of a power of ten or more had the right sign. The check of ωB97M-V, whose marks were 2 powers of ten, 50% and 85%, was missed."], "members": [{"member": "Cu", "note": "[CuI(H₂O)₃] + I⁻ ⇌ [CuI₂(H₂O)₂]⁻ + H₂O.", "ωB97M-V": 1.9, "PBE0-D3(BJ)": 2.3, "r²SCAN-D4": 2.4}, {"member": "Ag", "note": "[AgI(H₂O)] + I⁻ ⇌ [AgI₂(H₂O)]⁻.", "ωB97M-V": 6.0, "PBE0-D3(BJ)": 5.5, "r²SCAN-D4": 5.3}, {"member": "Au", "note": "[AuI(H₂O)] + I⁻ ⇌ [AuI₂]⁻ + H₂O.", "ωB97M-V": 10.4, "PBE0-D3(BJ)": 11.0, "r²SCAN-D4": 9.8, "CCSD(T)": 11.7}], "agreement": {"margin": 0.5, "all methods": {"on_each_member's_sign": {"agree": 3, "disagree": 0}, "on_each_pair's_order": {"agree": 3, "disagree": 0}}, "PBE0-D3(BJ) against ωB97M-V": {"on_each_member's_sign": {"agree": 3, "disagree": 0}, "on_each_pair's_order": {"agree": 3, "disagree": 0}, "mean_difference": 0.167, "mean_absolute_difference_as_percent_of_the_mean_size": 8.2, "mean_absolute_difference_in_changes_between_members_as_percent_of_their_mean_size": 12.9}, "r²SCAN-D4 against ωB97M-V": {"on_each_member's_sign": {"agree": 3, "disagree": 0}, "on_each_pair's_order": {"agree": 3, "disagree": 0}, "mean_difference": -0.267, "mean_absolute_difference_as_percent_of_the_mean_size": 9.8, "mean_absolute_difference_in_changes_between_members_as_percent_of_their_mean_size": 14.1}}}, {"quantity": "log₁₀ K of binding, with no outer waters", "methods_and_checks": ["Single points in def2-TZVPD and SMD water, with any CCSD(T) in a local approximation (DLPNO) and near its basis limit, on B3LYP-D4's structures and vibrations of the lowest forms that a learned potential proposed, at 25 °C. Each species' form was chosen by ωB97M-V, allowing for outer waters, and so needn't be its lowest without them, or in another method. Against 553 binding constants that were measured, or follow from measured constants, ωB97M-V's values with no outer waters were 9.3 powers of ten off on average (185% of their mean size), with a mean error of +9.3. The other methods' average misses were: PBE0-D3(BJ) 10.0, r²SCAN-D4 10.1, LC-ωPBE-D3(BJ) 10.4, CCSD(T) 9.1 (on 188). Between like-charged cases that differ only in the ion or the ligand, the 2741 changes were off by 121% of their measured mean size, and 93% of the 1754 of a power of ten or more had the right sign. Within one oxidation state, the 2708 changes were off by 120% of their measured mean size, and 93% of the 1736 of a power of ten or more had the right sign. The check of ωB97M-V, whose marks were 2 powers of ten, 50% and 85%, was missed."], "members": [{"member": "Cu", "note": "[CuI(H₂O)₃] + I⁻ ⇌ [CuI₂(H₂O)]⁻ + 2 H₂O.", "ωB97M-V": 8.2, "PBE0-D3(BJ)": 9.4, "r²SCAN-D4": 8.4, "LC-ωPBE-D3(BJ)": 9.5, "CCSD(T)": 9.9}, {"member": "Ag", "note": "[AgI(H₂O)] + I⁻ ⇌ [AgI₂]⁻ + H₂O.", "ωB97M-V": 9.7, "PBE0-D3(BJ)": 10.9, "r²SCAN-D4": 10.5, "LC-ωPBE-D3(BJ)": 10.3, "CCSD(T)": 10.8}, {"member": "Au", "note": "[AuI(H₂O)] + I⁻ ⇌ [AuI₂]⁻ + H₂O.", "ωB97M-V": 14.1, "PBE0-D3(BJ)": 15.5, "r²SCAN-D4": 14.7, "LC-ωPBE-D3(BJ)": 14.7, "CCSD(T)": 15.4}], "agreement": {"margin": 0.5, "all methods": {"on_each_member's_sign": {"agree": 3, "disagree": 0}, "on_each_pair's_order": {"agree": 3, "disagree": 0}}, "PBE0-D3(BJ) against ωB97M-V": {"on_each_member's_sign": {"agree": 3, "disagree": 0}, "on_each_pair's_order": {"agree": 3, "disagree": 0}, "mean_difference": 1.27, "mean_absolute_difference_as_percent_of_the_mean_size": 11.9, "mean_absolute_difference_in_changes_between_members_as_percent_of_their_mean_size": 3.4}, "r²SCAN-D4 against ωB97M-V": {"on_each_member's_sign": {"agree": 3, "disagree": 0}, "on_each_pair's_order": {"agree": 3, "disagree": 0}, "mean_difference": 0.533, "mean_absolute_difference_as_percent_of_the_mean_size": 5.0, "mean_absolute_difference_in_changes_between_members_as_percent_of_their_mean_size": 10.2}, "LC-ωPBE-D3(BJ) against ωB97M-V": {"on_each_member's_sign": {"agree": 3, "disagree": 0}, "on_each_pair's_order": {"agree": 3, "disagree": 0}, "mean_difference": 0.833, "mean_absolute_difference_as_percent_of_the_mean_size": 7.8, "mean_absolute_difference_in_changes_between_members_as_percent_of_their_mean_size": 11.9}, "CCSD(T) against ωB97M-V": {"on_each_member's_sign": {"agree": 3, "disagree": 0}, "on_each_pair's_order": {"agree": 3, "disagree": 0}, "mean_difference": 1.37, "mean_absolute_difference_as_percent_of_the_mean_size": 12.8, "mean_absolute_difference_in_changes_between_members_as_percent_of_their_mean_size": 10.2}}}, {"quantity": "the product's shortest bond from the centre to that ligand, in Å", "methods_and_checks": ["B3LYP-D4 in C-PCM water, with no outer waters. Each species' form was chosen by ωB97M-V, allowing for outer waters, and so needn't be its lowest without them, or in another method."], "members": [{"member": "Cu", "note": "In [CuI₂(H₂O)]⁻.", "B3LYP-D4": 2.537}, {"member": "Ag", "note": "In [AgI₂]⁻.", "B3LYP-D4": 2.679}, {"member": "Au", "note": "In [AuI₂]⁻.", "B3LYP-D4": 2.627}]}]}